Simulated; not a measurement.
{"formula": "Rb2Hg2CrBr4", "space_group": "I4/mmm", "property": "effective masses", "method": {"name": "r²SCAN+rVV10 without spin–orbit coupling or phonons, as the bare bands' conductivity masses, averaged over each edge's carriers at 300 K", "program": "The DFT code and BoltzTraP2 26.3.1"}, "notes": ["A carrier's mass is the harmonic mean over directions.", "The distance to the next band is the least at one k-point, among the states within 0.1 eV of the edge.", "The masses are averaged over magnetic domains.", "The moments are held in their order, which a real crystal may have lost at 300 K. Another order, even of nearly the same energy, can halve or double a heavy mass.", "The magnetic cell is 4 times as large as the crystal's primitive cell. That folds the bands, so the next band can be the same one, brought from another wavevector.", "The remaining notes are on the crystal's structure and ground state.", "Without a U, the gap in r²SCAN+rVV10 of a compound with moments on an open d shell can be several times too narrow.", "r²SCAN+rVV10 can choose the wrong magnetic order, or give one to a crystal that really has none."], "caution": "Some of these results are doubtful; see the notes after them.", "structure": {"cell": {"a": 7.948, "c": 8.81}, "sites": [["Rb", "4d", 0, 0.5, 0.25], ["Hg", "4e", 0, 0, 0.3253], ["Cr", "2a", 0, 0, 0], ["Br", "8h", 0.225, 0.225, 0]], "relaxed_in": "r²SCAN+rVV10", "starting_structure": "a calculated one from the Alexandria database"}, "values": {"electron_mass_mₑ": 4.5, "electron_masses_by_direction_mₑ": {"in the ab plane": 4.1, "along c": 5.8}, "electron_density_of_states_mass_mₑ": 6.1, "effective_density_of_conduction_states_at_300_K_per_cm3": 3.8e+20, "distance_to_the_next_conduction_band_of_its_spin_eV": 0.0, "hole_mass_mₑ": 1.1, "hole_masses_by_direction_mₑ": {"in the ab plane": 2.5, "along c": 0.53}, "hole_density_of_states_mass_mₑ": 1.2, "effective_density_of_valence_states_at_300_K_per_cm3": 3.3e+19, "distance_to_the_next_valence_band_of_its_spin_eV": 0.39}, "ground_state": {"method": "r²SCAN+rVV10", "program": "dft", "energy_above_hull_meV_per_atom": 36, "magnetic_order": "antiferromagnetic", "kind_of_order_is_decided_in_this_method": false}, "notes_on_the_results": {"notes": ["The gap of these bands, 0.76 eV, is well under HSE06's, 1.89, but HSE06 can overstate the gaps of such compounds, so either may be the nearer.", "The remaining notes are on the crystal's structure and ground state.", "The magnetic order is undecided, since the states that were compared may fill their orbitals differently.", "In its magnetic order, a distortion shifts atoms by up to 0.05 Å, which is averaged out in the structure that is given."], "on_the_method": {"known_error": "We have no test on magnets or on bands as narrow as its electrons', whose masses depend strongly on the functional, and whose real carriers often hop as small polarons."}}, "run_times": {"this_property": ["r²SCAN+rVV10 single point with band energies, 7 runs (36 atoms, 64 k-points, spin-polarised): from 68 s (bands at 1 k-point) to 11 min (bands at 320 k-points) on 16 vCPUs (Intel Xeon), summing to 42 min.", "BoltzTraP2, band interpolation and Boltzmann transport (36 atoms, 8 bands, 509 irreducible k-points): 8 s on 4 vCPUs (AMD EPYC).", "Together these used 11 vCPU-hours."]}}